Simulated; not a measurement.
{"formula": "TbPtSn", "space_group": "P-62m", "property": "orbital make-up of the electronic states", "method": {"name": "r²SCAN, with Löwdin's projections of the states", "program": "our DFT code", "known_error": "In our tests on 61 crystals, our DFT code and VASP agreed within 0.05 eV on a centre and 1 point on a share nine times in ten, but another choice of orbitals often changes a share by 10 to 60% of itself, and typically moves a centre by 0.1 eV, or by 0.3 for an early metal's d and 0.7 for a metal's p."}, "notes": ["Our DFT code projects the states on free atoms' orbitals, made orthogonal by Löwdin's method, and our own script averages over energy, so counts and shares are approximate.", "A shell's centre is the mean energy of the middle 80% of its filled states, over all its element's atoms, and its marks are the means around their 10% and 90% points. Its count includes its share of the bonds, so a formally empty shell has one too.", "Energies are from the Fermi level, and states are counted down to −12 eV, or −17 for Tb 5d, Sn 5s and Sn 5p. A shell may have gaps between its marks, so its centre is a mean and needn't be a level. Weight in a distant band can pull a mark far out, and the centre too.", "Densities of states are of both spins, and are converged to about 5%, except beside narrow peaks and in dips. Those at the Fermi level are averaged over about 0.1 eV, so beside a steep edge they take in its tail.", "The rest of the states lies in shells that aren't named, such as most elements' outer s, or in no orbital, as between the atoms. Most metals' empty p shells aren't projected on, so their neighbours' counts and shares take in part of that weight.", "The d shell of Tb is wide enough to take in part of the neighbours' states, so its weight in the filled states and at the Fermi level can be too high.", "These states are calculated without spin–orbit coupling, which would split Pt 5d and Sn 5p.", "The remaining notes are on the crystal's structure and ground state.", "Tb is calculated as trivalent, with its 4f electrons held in the core, so their moment and levels are left out. Its PAW file is pslibrary's, regenerated with an added f projector that was set by agreement with VASP.", "The ground state's values with spin–orbit coupling are our DFT code's without it, plus the changes that VASP finds in r²SCAN, since our DFT code can't add it with our PAW files that hold 4f electrons in the core."], "values": {"filled_shells": {"Tb 5d": {"electrons_per_atom": 2.1, "centre_eV": -2.9, "lower_mark_eV": -6.7, "upper_mark_eV": -0.5}, "Pt 5d": {"electrons_per_atom": 9.0, "centre_eV": -3.77, "lower_mark_eV": -5.0, "upper_mark_eV": -2.4}, "Sn 5s": {"electrons_per_atom": 1.3, "centre_eV": -8.09, "lower_mark_eV": -10.0, "upper_mark_eV": -3.1}, "Sn 5p": {"electrons_per_atom": 2.9, "centre_eV": -3.28, "lower_mark_eV": -6.2, "upper_mark_eV": -0.7}}, "states_at_the_fermi_level_per_eV_per_atom": 0.29, "mean_states_per_eV_per_atom_in_ranges_from_the_fermi_level": {"−1.5 to 0 eV": 0.47, "−0.3 to 0 eV": 0.29, "0 to 0.3 eV": 0.29, "0 to 1.5 eV": 0.44}, "shares_at_the_fermi_level_percent": {"Tb 5d": 42, "Sn 5p": 19, "Pt 5d": 17, "Sn 5s": 3, "the rest": 19}, "states_at_the_fermi_level_per_eV_per_atom_of_its_element": {"Tb 5d": 0.36, "Pt 5d": 0.14, "Sn 5s": 0.027, "Sn 5p": 0.17}}, "structure": {"cell": {"a": 7.485, "c": 4.023}, "sites": [["Tb", "3f", 0.4062, 0, 0], ["Pt", "1a", 0, 0, 0], ["Pt", "2d", "1/3", "2/3", 0.5], ["Sn", "3g", 0.7421, 0, 0.5]], "relaxed_in": "r²SCAN", "starting_structure": "a calculated one from the Materials Project"}, "ground_state": {"method": "r²SCAN", "program": "our DFT code", "energy_above_hull_meV_per_atom": 0, "magnetic_order_without_4f_moments": "none"}, "notes_on_the_results": {"notes": ["Within 1.5 eV of the Fermi level the density of states, per eV and atom and averaged over about 0.1 eV, is highest (0.75) at −0.80 eV. It stays above half of that from −2.23 to −0.43 eV, which reaches beyond those 1.5 eV. Within 1.5 eV of the Fermi level it is lowest (0.27) at +0.40 eV."]}, "run_times": {"this_property": ["Our DFT code, r²SCAN single point with density of states (9 atoms, 324 k-points, 1,600-point k-mesh for the density of states): 26 s on 16 vCPUs (AMD EPYC)."]}}